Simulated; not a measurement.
{"formula": "SrCu2Sb2", "space_group": "P4/nmm", "property": "orbital make-up of the electronic states", "method": {"name": "r²SCAN, with Löwdin's projections of the states", "program": "our DFT code", "known_error": "In our tests on 61 crystals, our DFT code and VASP agreed within 0.05 eV on a centre and 1 point on a share nine times in ten, but another choice of orbitals often changes a share by 10 to 60% of itself, and typically moves a centre by 0.1 eV, or by 0.3 for an early metal's d and 0.7 for a metal's p."}, "notes": ["Our DFT code projects the states on free atoms' orbitals, made orthogonal by Löwdin's method, and our own script averages over energy, so counts and shares are approximate.", "A shell's centre is the mean energy of the middle 80% of its filled states, over all its element's atoms, and its marks are the means around their 10% and 90% points. Its count includes its share of the bonds, so a formally empty shell has one too.", "Energies are from the Fermi level, and states are counted down to −12 eV, or −17 for Sb 5s and Sb 5p. A shell may have gaps between its marks, so its centre is a mean and needn't be a level. Weight in a distant band can pull a mark far out, and the centre too.", "Densities of states are of both spins, and are converged to about 5%, except beside narrow peaks and in dips. Those at the Fermi level are averaged over about 0.1 eV, so beside a steep edge they take in its tail.", "The rest of the states lies in shells that aren't named, such as most elements' outer s, or in no orbital, as between the atoms. Most metals' empty p shells aren't projected on, so their neighbours' counts and shares take in part of that weight.", "The empty d shell of Sr is projected on for the shares, and not for the counts.", "The d shell of Sr is wide enough to take in part of the neighbours' states, so its weight at the Fermi level can be too high.", "These states are calculated without spin–orbit coupling, which would split Sb 5p."], "caution": "The crystal's structure or ground state is in some doubt; see the notes after the results.", "values": {"filled_shells": {"Cu 3d": {"electrons_per_atom": 9.8, "centre_eV": -3.14, "lower_mark_eV": -4.0, "upper_mark_eV": -2.1}, "Sb 5s": {"electrons_per_atom": 1.7, "centre_eV": -9.61, "lower_mark_eV": -11.4, "upper_mark_eV": -4.0}, "Sb 5p": {"electrons_per_atom": 4.1, "centre_eV": -3.19, "lower_mark_eV": -5.7, "upper_mark_eV": -0.7}}, "states_at_the_fermi_level_per_eV_per_atom": 0.3, "mean_states_per_eV_per_atom_in_ranges_from_the_fermi_level": {"−1.5 to 0 eV": 0.45, "−0.3 to 0 eV": 0.35, "0 to 0.3 eV": 0.24, "0 to 1.5 eV": 0.16}, "shares_at_the_fermi_level_percent": {"Sb 5p": 58, "Cu 3d": 19, "Sr 4d": 12, "Sb 5s": 4, "the rest": 7}, "states_at_the_fermi_level_per_eV_per_atom_of_its_element": {"Sr 4d": 0.18, "Cu 3d": 0.14, "Sb 5s": 0.033, "Sb 5p": 0.44}}, "structure": {"origin_choice": 2, "cell": {"a": 4.555, "c": 10.802}, "sites": [["Sr", "2c", 0.25, 0.25, 0.237], ["Cu", "2a", 0.75, 0.25, 0], ["Cu", "2c", 0.25, 0.25, 0.6328], ["Sb", "2b", 0.75, 0.25, 0.5], ["Sb", "2c", 0.25, 0.25, 0.8706]], "relaxed_in": "r²SCAN", "starting_structure": "a calculated one from the Alexandria database"}, "ground_state": {"method": "r²SCAN", "program": "our DFT code", "energy_above_hull_meV_per_atom": 0, "magnetic_order": "none"}, "notes_on_the_results": {"notes": ["Within 1.5 eV of the Fermi level the density of states, per eV and atom and averaged over about 0.1 eV, is highest (0.61) at −1.40 eV. Within 1.5 eV of the Fermi level it is lowest (0.11) at +0.65 eV.", "The remaining notes are on the crystal's structure and ground state.", "The crystal's relaxation began in space group P2_1/m with 10 atoms in the primitive cell, and ended within 0.03 Å of the higher symmetry of space group P4/nmm.", "Learned potentials relaxed some other structures of this formula and put them higher, and DFT didn't calculate them, so one may still be lower."]}, "run_times": {"this_property": ["Our DFT code, r²SCAN single point with density of states, 2 runs (10 atoms, 256 k-points, 1,350-point k-mesh for the density of states): 46 to 51 s each on 16 vCPUs (AMD EPYC).", "Of these, the runs added for the analysis of the shells (methods run: r²SCAN) used 14 vCPU-minutes.", "Of these, the runs added for the analysis of the Fermi level (methods run: r²SCAN) used 12 vCPU-minutes.", "A calculation may also rest on runs that weren't added for it."]}}